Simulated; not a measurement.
{"formula": "TiTaSi", "space_group": "P-62m", "property": "relaxed structure and formation energy", "method": {"name": "r²SCAN", "program": "dft", "known_error": "On alloys and other crystals with few anions or none in our tests, it missed measured formation enthalpies by 0.05 eV per atom and volumes by 1.5% on average. Its competing phases and elements may have used any of our builds. Put on one zero, their energies agreed within 0.13 meV per atom in nine of ten, but about one magnetic run in fifty ended in another state."}, "notes": ["A learned potential took the relaxation's first steps, and DFT finished it. No distortion of lower symmetry was looked for, except any that an order of spins or orbitals brings, so the crystal may be unstable against one.", "The values with spin–orbit coupling rest on a further run, with no atom moved. All the others leave it out.", "The hull is built from a list of measured and predicted phases of these elements, in the same method. Most of those were relaxed by a learned potential and then loosely by DFT, which in a few left the potential's cell as it was.", "In our tests the cohesive energies of 22 transition metals missed by 0.4 eV per atom on average, and a compound carries its elements' errors in proportion.", "The states at the Fermi level are averaged over about 0.1 eV.", "A label such as Si1 counts that element's sites, in the structure's order.", "The formation energy is relative to ω-Ti (lower in r²SCAN than its usual form), bcc Ta and diamond Si."], "structure": {"cell": {"a": 6.767, "c": 3.549}, "sites": [["Ti", "3f", 0.2527, 0, 0], ["Ta", "3g", 0.5867, 0, 0.5], ["Si", "1b", 0, 0, 0.5], ["Si", "2c", "1/3", "2/3", 0]], "relaxed_in": "r²SCAN", "before_relaxation": {"source": "a calculated one from the Open Quantum Materials Database", "space_group": "P-62m", "cell": {"a": 6.796, "c": 3.554}, "sites": [["Ti", "3f", 0.2534, 0, 0], ["Ta", "3g", 0.5862, 0, 0.5], ["Si", "1b", 0, 0, 0.5], ["Si", "2c", "1/3", "2/3", 0]]}}, "values": {"formation_energy_eV_per_atom": -0.656, "energy_above_hull_meV_per_atom": 24, "cohesive_energy_eV_per_atom": 6.43, "band_gap_eV": 0.0, "states_at_fermi_level_per_eV_per_atom": 0.59, "unenhanced_sommerfeld_coefficient_mJ_per_K2_per_mol_of_atoms": 1.39, "density_g_per_cm3": 9.09, "volume_Å3_per_atom": 15.64, "magnetic_order": "none", "formation_energy_with_spin_orbit_eV_per_atom": -0.654, "band_gap_with_spin_orbit_eV": 0.0, "states_at_fermi_level_with_spin_orbit_per_eV_per_atom": 0.62, "dimensions_of_bonding": 3, "is_polar": false, "nearest_neighbours_Å": {"Ti–Si": 2.46, "Ta–Si": 2.7}, "neighbours": {"Ti": "4 Si (2 at 2.46 and 2 at 2.57 Å), 6 Ta (2 at 2.87 and 4 at 3.02 Å) and 2 Ti at 2.96 Å", "Ta": "5 Si (4 at 2.70 and 1 at 2.80 Å), 6 Ti (2 at 2.87 and 4 at 3.02 Å) and 6 Ta (4 at 3.53 and 2 at 3.55 Å)", "Si1": "6 Ti at 2.46 Å and 3 Ta at 2.80 Å", "Si2": "3 Ti at 2.57 Å and 6 Ta at 2.70 Å"}, "shortest_distances_of_other_pairs_Å": {"Si–Si": 3.55}, "lowest_mixture_of_other_formulas": [{"formula": "Ti5Si3", "space_group": "P6_3/mcm", "share_of_atoms": 0.533, "formation_energy_eV_per_atom": -0.802, "structure_is_from": "the Materials Project"}, {"formula": "Ta3Si", "space_group": "P4_2/n", "share_of_atoms": 0.267, "formation_energy_eV_per_atom": -0.482, "structure_is_from": "the Materials Project"}, {"formula": "Ta2Si", "space_group": "I4/mcm", "share_of_atoms": 0.2, "formation_energy_eV_per_atom": -0.611, "structure_is_from": "the Materials Project"}], "energy_above_that_mixture_meV_per_atom": 22}, "notes_on_the_results": {"notes": ["The crystal lies 24 meV per atom above another structure of this formula, one from Alexandria in space group Fddd. That structure has a formation energy of −0.680 eV per atom and 15.8 Å³ per atom, and is listed with 12 atoms in its primitive cell. On its own mesh of k-points, that structure's gap is zero in r²SCAN.", "No lower state came from starting with parallel or opposed spins."]}, "run_times": {"relaxation_and_ground_state": ["The learned potential PET-MAD, first guess at the structure, which DFT may not use (9 atoms): 19 s on 4 vCPUs (AMD EPYC).", "r²SCAN single point, 9 runs: from 11 s (9 atoms, 270 k-points, light settings) to 40 s (18 atoms, 135 k-points, spin-polarised, light settings) on 4 vCPUs (Intel Xeon), summing to 3.3 min.", "r²SCAN single point, 3 runs (18 atoms, 180 k-points, spin-polarised, light settings): 39 to 47 s each on 16 vCPUs (Intel Xeon), summing to 2.2 min.", "r²SCAN relaxation (9 atoms, 396 k-points, 6 steps): 25 s on 4 vCPUs (Intel Xeon).", "r²SCAN single point with band energies (9 atoms, 396 k-points, bands at 158 k-points): 6 s on 16 vCPUs (AMD EPYC).", "r²SCAN single point with density of states (9 atoms, 200 k-points, 1,600-point k-mesh for the density of states): 16 s on 4 vCPUs (Intel Xeon).", "r²SCAN+SOC single point with density of states (9 atoms, 200 k-points, 1,600-point k-mesh for the density of states): 11 s on 16 vCPUs (AMD EPYC).", "Together these used 57 vCPU-minutes."]}}